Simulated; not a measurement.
{"material": "amorphous Ge₃₇Ti₂₈Al₂₄Si₁₁ oxide", "family": "optical oxide films and glasses", "design": {"base": "Ge", "second": "Ti", "second_percent": 28, "third": "Si", "third_percent": 11, "fourth": "Al", "fourth_percent": 24}, "nominal_atomic_percent": {"Al": 8.33, "Ge": 12.85, "O": 65.28, "Si": 3.82, "Ti": 9.72}, "method": "One cell of this glass, which learned potentials quenched from the melt and DFT then relaxed. One cell's values scatter about the glass's. Springs kept the hot anions from pairing. So fast a quench leaves more disorder than a real glass has, and the composition may really crystallise or unmix. VASP then calculated the cells in r²SCAN+rVV10 at one k-point, without spin. A cell counts as relaxed if no force is over 0.15 eV/Å. A learned potential proposes how the ions follow a strain or a field, and directions in which it slides are pinned. That can leave one cell's modulus a fifth too high. The moduli are Voigt's averages, an upper bound. Neighbours are counted within 1.32 times the cation's usual distance to its three nearest anions, and their means are over the cations. The mean bond length averages each kind of bond's median. The formation energy is from the elements' crystals and molecules, whose runs had their own cutoff and k-meshes, with no correction. The electrons' responses are plain r²SCAN's. The spectrum is of independent electrons on a finer mesh, with the empty bands raised by HSE06's shift. Tauc's line is fitted where α is 30,000 to 200,000 per cm, and no gap is given where it ends well below the cells' lowest transitions. The index is at 633 nm, from ε∞ in a finite field, with that spectrum's dispersion.", "check_against_measurements": {"summary": "Against measurements on dense films and bulk glasses of oxides and oxynitrides, this method's mean error, and its root-mean-square error in a change, were: density 1% low and 5% (45 cases); Young's modulus 18% low and 21% (29 cases); index 1% high and 3% (34 cases); dielectric constant κ 3% low and 37% (76 cases); Tauc gap 13% low and 23% (31 cases, and 1 with no value). Over amorphous materials of all sorts, they were 1% high and 2% for 50 bond lengths, and 1% high and 13% for 53 coordination numbers. No formation energy or thermal conductivity was compared.", "properties": {"density": {"bar": "met", "least_change_taken_as_resolved": "12%"}, "Young's modulus": {"bar": "missed, with an error in a change of 21% (23% among films), against a bar of 11% and 64% for predicting no change", "least_change_taken_as_resolved": "26%"}, "refractive index": {"bar": "missed, with an error in a change of 4.1% among films, against a bar of 3.5% and 19% for predicting no change", "least_change_taken_as_resolved": "7%"}, "dielectric constant κ": {"bar": "missed, with an error in a change of 37% (45% among films), against a bar of 15% and 90% for predicting no change", "least_change_taken_as_resolved": "57%"}, "Tauc gap": {"bar": "missed, with an error in a change of 23%, against a bar of 9% and 39% for predicting no change", "least_change_taken_as_resolved": "26%"}, "mean bond length": {"bar": "missed, with an error in a change of 2.7% among films, against a bar of 2% and 22% for predicting no change", "least_change_taken_as_resolved": "4%"}, "mean coordination number": {"bar": "missed, with an error in a change of 13% (15% among films), against a bar of 10% and 69% for predicting no change", "least_change_taken_as_resolved": "17%"}}}, "atoms_in_the_cell": {"Al": 8, "Ge": 13, "O": 66, "Si": 4, "Ti": 10}, "density_g_per_cm3": 3.664, "youngs_modulus_gpa": 87.336, "mean_coordination": 4.543, "mean_bond_length_angstrom": 1.814, "formation_energy_ev_per_atom": -2.62, "static_dielectric_constant": 10.563, "refractive_index": 1.861, "tauc_gap_ev": 4.477, "bulk_modulus_gpa": 64.552, "shear_modulus_gpa": 34.263, "electronic_dielectric_constant": 3.351, "hse06_gap_between_levels_at_gamma_ev": 4.386, "failures": [], "structure_from_the_learned_potential": {"cubic_cell_side_angstrom": 10.841, "positions_angstrom": {"Al": [[8.104, 2.032, 8.751], [8.601, 1.926, 0.96], [1.103, 1.635, 0.861], [6.199, 5.727, 10.627], [10.138, 0.021, 2.57], [4.007, 10.415, 6.06], [4.328, 8.793, 1.817], [8.85, 3.026, 6.13]], "Ge": [[5.612, 4.726, 5.51], [2.588, 0.175, 3.163], [10.249, 7.05, 7.539], [2.078, 2.117, 8.706], [7.161, 9.79, 1.914], [5.286, 0.321, 8.687], [8.47, 7.709, 10.837], [7.744, 6.575, 6.148], [6.035, 1.822, 5.171], [4.019, 7.458, 6.643], [10.659, 7.585, 2.73], [3.324, 7.194, 10.023], [1.63, 4.138, 4.236]], "O": [[0.999, 6.627, 1.803], [9.975, 8.682, 8.065], [6.056, 4.964, 3.8], [8.227, 10.133, 6.174], [1.588, 9.518, 9.266], [9.108, 4.085, 4.787], [2.08, 2.999, 1.175], [1.962, 0.101, 1.334], [8.719, 0.439, 8.428], [8.287, 9.254, 10.115], [10.31, 9.158, 2.143], [10.14, 5.713, 8.589], [1.625, 2.876, 5.425], [4.975, 8.819, 6.04], [3.616, 2.783, 9.226], [8.94, 3.335, 7.859], [9.364, 6.343, 2.93], [4.632, 6.413, 10.765], [4.186, 0.275, 10.086], [4.944, 3.128, 5.703], [2.657, 9.389, 6.778], [10.703, 4.736, 0.121], [8.305, 0.184, 1.537], [10.014, 1.659, 5.892], [1.134, 5.476, 5.201], [0.381, 3.893, 3.054], [0.574, 7.909, 4.275], [5.927, 4.26, 9.722], [10.328, 1.404, 1.401], [4.753, 5.868, 6.495], [7.57, 6.534, 9.967], [2.83, 0.4, 5.017], [7.424, 2.018, 6.17], [0.058, 10.267, 6.005], [0.877, 0.582, 3.582], [7.053, 7.279, 4.669], [2.984, 7.297, 5.237], [6.732, 5.342, 1.463], [3.28, 8.623, 0.314], [0.88, 3.394, 8.629], [10.159, 7.323, 0.049], [6.324, 1.741, 9.066], [5.597, 9.849, 1.233], [6.342, 2.233, 3.496], [4.224, 0.684, 7.408], [3.128, 4.18, 3.35], [3.592, 1.604, 2.834], [7.678, 8.029, 1.602], [1.01, 7.487, 6.886], [8.474, 3.339, 2.146], [9.476, 6.537, 6.063], [3.721, 7.55, 8.36], [5.123, 7.397, 2.556], [7.346, 7.987, 7.074], [1.571, 0.951, 7.432], [6.309, 9.838, 8.385], [9.17, 0.16, 3.987], [6.964, 9.541, 3.652], [3.369, 9.487, 3.075], [1.48, 1.153, 10.049], [7.168, 4.938, 6.376], [8.996, 2.622, 10.192], [1.759, 6.431, 10.106], [4.654, 3.473, 1.298], [5.58, 0.141, 5.272], [6.73, 2.317, 0.742]], "Si": [[3.326, 3.054, 2.161], [0.501, 6.221, 0.292], [1.413, 7.051, 5.323], [9.473, 0.131, 5.53]], "Ti": [[10.179, 4.018, 9.282], [6.612, 6.626, 2.857], [5.189, 2.829, 10.28], [9.548, 4.474, 3.152], [2.588, 10.342, 10.508], [1.181, 1.168, 5.572], [1.097, 9.581, 7.5], [8.176, 9.61, 8.317], [6.757, 9.237, 5.378], [6.496, 3.446, 2.187]]}}, "structure_relaxed_by_dft": {"cubic_cell_side_angstrom": 10.836, "positions_angstrom": {"Al": [[8.12, 2.027, 8.762], [8.608, 1.936, 0.97], [1.109, 1.627, 0.846], [6.215, 5.738, 10.625], [10.123, 0.041, 2.58], [4.002, 10.408, 6.064], [4.33, 8.778, 1.832], [8.839, 3.039, 6.134]], "Ge": [[5.602, 4.728, 5.493], [2.582, 0.169, 3.166], [10.244, 7.048, 7.537], [2.109, 2.093, 8.704], [7.152, 9.805, 1.917], [5.279, 0.336, 8.67], [8.472, 7.747, 10.817], [7.73, 6.565, 6.158], [6.024, 1.818, 5.152], [3.979, 7.472, 6.644], [10.603, 7.593, 2.741], [3.321, 7.159, 10.038], [1.629, 4.142, 4.224]], "O": [[0.945, 6.614, 1.825], [9.965, 8.685, 8.057], [6.097, 4.945, 3.78], [8.224, 10.116, 6.163], [1.555, 9.45, 9.271], [9.112, 4.094, 4.789], [2.097, 2.991, 1.147], [1.964, 0.096, 1.342], [8.746, 0.453, 8.381], [8.277, 9.301, 10.109], [10.264, 9.169, 2.147], [10.163, 5.704, 8.586], [1.643, 2.878, 5.414], [4.964, 8.814, 6.031], [3.657, 2.728, 9.253], [8.937, 3.336, 7.864], [9.296, 6.35, 2.934], [4.623, 6.357, 10.78], [4.16, 0.162, 10.043], [4.923, 3.125, 5.678], [2.679, 9.355, 6.811], [10.659, 4.731, 0.137], [8.298, 0.21, 1.553], [10.016, 1.674, 5.908], [1.107, 5.482, 5.175], [0.375, 3.872, 3.045], [0.536, 7.922, 4.281], [5.998, 4.272, 9.702], [10.333, 1.416, 1.411], [4.74, 5.884, 6.457], [7.553, 6.583, 9.945], [2.81, 0.374, 5.024], [7.426, 2.017, 6.139], [0.053, 10.264, 6.005], [0.864, 0.579, 3.592], [7.046, 7.273, 4.672], [2.969, 7.301, 5.211], [6.767, 5.347, 1.454], [3.266, 8.583, 0.346], [0.905, 3.375, 8.645], [10.158, 7.341, 0.025], [6.343, 1.73, 9.075], [5.579, 9.859, 1.245], [6.327, 2.217, 3.47], [4.216, 0.715, 7.39], [3.126, 4.205, 3.328], [3.574, 1.618, 2.854], [7.677, 8.045, 1.595], [1.009, 7.481, 6.878], [8.465, 3.331, 2.163], [9.466, 6.535, 6.061], [3.741, 7.523, 8.382], [5.165, 7.4, 2.552], [7.33, 7.983, 7.081], [1.561, 0.923, 7.434], [6.316, 9.862, 8.323], [9.158, 0.214, 3.993], [6.995, 9.552, 3.66], [3.375, 9.475, 3.087], [1.488, 1.118, 10.036], [7.158, 4.918, 6.374], [9.021, 2.611, 10.192], [1.75, 6.404, 10.124], [4.678, 3.475, 1.311], [5.566, 0.137, 5.267], [6.748, 2.345, 0.727]], "Si": [[3.331, 3.059, 2.153], [0.477, 6.215, 0.299], [1.398, 7.057, 5.309], [9.46, 0.149, 5.536]], "Ti": [[10.186, 4.009, 9.284], [6.668, 6.64, 2.85], [5.251, 2.857, 10.289], [9.539, 4.475, 3.148], [2.561, 10.287, 10.506], [1.175, 1.172, 5.563], [1.097, 9.592, 7.506], [8.174, 9.621, 8.297], [6.742, 9.229, 5.378], [6.499, 3.472, 2.207]]}}, "run_times": ["melt and quench on the learned potential PET-MAD-S 1.6 (with VASP's single points, to correct its pressure), 6 runs (98 to 103 atoms): 4,413 to 7,208 s each on 4 vCPUs (AMD EPYC, Intel Xeon).", "r²SCAN+rVV10 relaxation in VASP, 6 runs (98 to 103 atoms): 568 to 3,091 s each on 16 vCPUs (AMD EPYC, Intel Xeon).", "r²SCAN response to a field in VASP, 4 runs (98 to 103 atoms): 1,220 to 2,382 s each on 16 vCPUs (AMD EPYC, Intel Xeon).", "r²SCAN+rVV10 force constants in VASP, 4 runs (98 to 103 atoms): 958 to 1,509 s each on 16 vCPUs (AMD EPYC, Intel Xeon).", "r²SCAN+rVV10 elastic constants in VASP, 6 runs (98 to 103 atoms): 1,723 to 3,247 s each on 16 vCPUs (AMD EPYC, Intel Xeon).", "HSE06 levels in VASP, 4 runs (98 to 103 atoms): 237 to 307 s each on 16 vCPUs (AMD EPYC).", "r²SCAN optical spectrum in VASP, 4 runs (98 to 103 atoms): 677 to 1,029 s each on 16 vCPUs (AMD EPYC, Intel Xeon).", "r²SCAN response to a field in VASP (again, by damped steps, as the Born charges had missed their sum rule) (103 atoms): 2,411 s on 16 vCPUs (AMD EPYC)."]}